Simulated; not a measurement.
{"formula": "Ca3YbN2I2", "space_group": "P3m1", "property": "spin–orbit splittings at the band edges", "method": {"name": "r²SCAN with spin–orbit coupling", "program": "dft", "known_error": "In our tests on 11 semiconductors with no atom heavier than tellurium, r²SCAN's split-off energies were typically 5% under the measured ones (in Carrier and Wei, arXiv:cond-mat/0403409), while its gaps are usually too narrow, and its spin splittings have had only one test against measurement (Sakano et al., arXiv:1205.3005)."}, "notes": ["The bands, and so the gap, were made self-consistent with spin–orbit coupling, with no atom moved.", "Coordinates of k are in the reciprocal axes of the conventional cell.", "The remaining notes are on the crystal's structure and ground state.", "r²SCAN binds trivalent Yb too weakly, by about 0.6 eV for each Yb atom beyond its usual error, and divalent YbCl₂ by 0.4, in our tests against measurement.", "r²SCAN puts ytterbium's filled 4f states too high, so the real gap may be much wider than r²SCAN's.", "The ground state's two gaps alone don't show whether spin–orbit coupling has inverted the bands.", "With spin–orbit coupling a gap in r²SCAN is usually too narrow, unless the bands are inverted, so it needn't be nearer the real one than the gap without."], "caution": "Some of these results are doubtful; see the notes after them.", "values": {"r²SCAN_gap_without_the_coupling_eV": 0.29, "r²SCAN_gap_with_the_coupling_eV": 0.06, "valence_top_at": "near k = (0.06, 0, 0)", "conduction_bottom_at": "near k = (0.49, 0.01, 0)", "valence_spin_splitting_meV": 18, "valence_spin_splitting_coefficient_α_eV_Å": 0.09, "conduction_spin_splitting_meV": 6, "conduction_spin_splitting_coefficient_α_eV_Å": 0.25}, "structure": {"cell": {"a": 3.784, "c": 14.497}, "sites": [["Ca", "1a", 0, 0, 0], ["Ca", "1a", 0, 0, 0.3367], ["Ca", "1b", "1/3", "2/3", 0.5016], ["Yb", "1b", "1/3", "2/3", 0.8349], ["N", "1c", "2/3", "1/3", 0.4183], ["N", "1c", "2/3", "1/3", 0.9136], ["I", "1a", 0, 0, 0.6704], ["I", "1b", "1/3", "2/3", 0.1668]], "relaxed_in": "r²SCAN", "starting_structure": "a calculated one from the Open Quantum Materials Database"}, "ground_state": {"method": "r²SCAN", "program": "dft", "energy_above_hull_meV_per_atom": 46, "magnetic_order": "none"}, "notes_on_the_results": {"notes": ["r²SCAN's gap with the coupling, 0.06 eV, is well under HSE06's, 1.76, which can make the spin splittings many times too large.", "Without the coupling, the valence edge at Γ has three levels within 53 meV. With it, the second pair of levels there lies 44 meV lower than the first, and the third 122 meV lower. The closest fit to one threefold level has a split-off energy of 90 meV. That doesn't count as a value, since without the coupling another level lies only 69 meV beyond them, and may be among those pairs.", "Without the coupling, the conduction edge isn't a threefold level that lies clear of the other bands, so it gets no split-off energy.", "Spins at the valence edge: the band's two branches lie 18 meV apart. The edge lies 0.107 Å⁻¹ from Γ, where time reversal makes them meet, and 5.6 meV higher than the band there. Near Γ they part by 2αk, with a linear coefficient α of 0.09 eV Å across [0 0 1] and next to nothing along it. The spins circle round the point at right angles to k, in Rashba's pattern. Their component along any one axis makes up at most 50% of their squared length, with each direction of k weighted by its splitting squared. Rashba's pattern makes up 100% of the spins' squared length, with the same weights.", "Spins at the conduction edge: the band's two branches lie 5.7 meV apart. The edge lies 0.013 Å⁻¹ from M, where time reversal makes them meet, and 1.6 meV lower than the band there. Near M they part by 2αk, with a linear coefficient α of 0.25 eV Å along [0 1 0], 0.07 roughly along [2 1 0], and next to nothing at right angles to both. The spins keep mostly to one axis, roughly along [2 1 −3]. Their component along it makes up 92% of their squared length, with each direction of k weighted by its splitting squared. The points that are equivalent to it, or nearly, have other axes, and over them all the share is 89%. Rashba's pattern makes up 56% of the spins' squared length, with the same weights."]}, "run_times": {"this_property": ["r²SCAN+SOC single point with band energies (8 atoms, 98 k-points, with a search for the band edges over many further k-points): 33 s on 16 vCPUs (Intel Xeon)."]}}